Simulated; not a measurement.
{"formula": "HgP2", "space_group": "P6_3/mmc", "property": "surface energy and band edges", "of": {"face": "(1 0 -1 2)", "termination": "P, with P at 0.44 Å and 2 Hg at 0.66 Å beneath it as cut"}, "method": {"name": "r²SCAN+rVV10 on a slab", "program": "dft"}, "notes": ["The cut breaks 7.8 Hg–Hg (3.26 Å) and 3.9 P–P (2.25 Å) bonds per nm², for the two new faces together.", "The slab is bare and stoichiometric. A learned potential (PET-OMat) chose its cut and starting positions, from which r²SCAN+rVV10 relaxed it.", "The values leave out spin–orbit coupling."], "caution": "Some of these results are doubtful; see the notes after them.", "values": {"surface_energy_J_per_m2": null, "ionisation_energy_eV": null, "electron_affinity_eV": null}, "structure": {"cell": {"a": 3.264, "c": 14.633}, "sites": [["Hg", "2b", 0, 0, 0.25], ["P", "4f", "1/3", "2/3", 0.042]], "relaxed_in": "r²SCAN+rVV10", "starting_structure": "a calculated one from the Alexandria database", "slab": {"atoms": 30, "thickness_A": 13.2, "surface_cell": {"a": 3.26, "b": 15.69, "gamma": 90.0}}}, "ground_state": {"method": "r²SCAN+rVV10", "program": "dft", "energy_above_hull_meV_per_atom": 38, "magnetic_order": "none"}, "notes_on_the_results": {"notes": ["More than 3.5 Å below the face, neighbouring atoms move 3.6 Å against each other as the slab relaxes, so it may no longer be a piece of this crystal. So its figures are unreliable, and none is given as a value.", "The remaining notes are on the crystal's structure and ground state.", "Another structure of this formula, one built by analogy with a form of CdP₂, in space group Pna2_1, lies 34 meV per atom below the crystal.", "In r²SCAN+rVV10, a gap as narrow as this crystal's is often half the real one, or less."], "on_the_method": {"known_error": "None applies, since it gives no value."}}, "run_times": {"this_property": ["The learned potential PET-OMat, first guess at the structure, which DFT may not use (6 atoms): 12 s on 4 vCPUs (AMD EPYC).", "The learned potential PET-OMat, screening and relaxations of candidate slabs, 2 runs (at most 128 atoms): 96 s (1 face) and 4.9 min (13 faces) on 16 vCPUs (AMD EPYC).", "r²SCAN+rVV10 single point, 9 runs: from 5 s (6 atoms, 243 k-points) to 44 s (12 atoms, 45 k-points, cell with vacuum) on 4 vCPUs (Intel Xeon), summing to 3.1 min.", "r²SCAN+rVV10 single point, 2 runs (cell with vacuum): 29 s (24 atoms, 45 k-points) and 32 s (30 atoms, 18 k-points) on 16 vCPUs (Intel Xeon).", "r²SCAN+rVV10 relaxation in a fixed cell, 2 runs (cell with vacuum, 4 steps): 9 s (6 atoms, 49 k-points) and 22 s (12 atoms, 28 k-points) on 4 vCPUs (Intel Xeon).", "r²SCAN+rVV10 relaxation in a fixed cell, 3 runs (cell with vacuum): from 8 s (12 atoms, 49 k-points, 4 steps) to 2.5 min (30 atoms, 14 k-points, 22 steps) on 16 vCPUs (Intel Xeon), summing to 3.0 min.", "r²SCAN+rVV10 single point with band energies, 3 runs: from 5 s (6 atoms, 128 k-points, bands at 1 k-point) to 25 s (12 atoms, 81 k-points, bands at 19 k-points, cell with vacuum) on 4 vCPUs (Intel Xeon), summing to 45 s.", "r²SCAN+rVV10 single point with band energies (24 atoms, 45 k-points, bands at 37 k-points, cell with vacuum): 39 s on 16 vCPUs (Intel Xeon).", "HSE06 single point with band energies (6 atoms, 128 k-points, bands at 6 k-points): 11 s on 16 vCPUs (AMD EPYC).", "HSE06 single point, 2 runs (cell with vacuum): 5 s (6 atoms, 25 k-points) and 19 s (12 atoms, 15 k-points) on 16 vCPUs.", "Together these used 3.4 vCPU-hours.", "These runs were for 3 cuts of its faces together."]}}